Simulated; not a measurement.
{"formula": "Sm4N2S3", "space_group": "C2/m", "property": "dielectric response", "method": {"name": "r²SCAN perturbation theory, at 0 K", "program": "our DFT code", "known_error": "In our tests against measurements, in r²SCAN, electronic permittivities of main-group and closed-shell compounds were typically 4% too high (65 crystals), and static ones under 20 were 4% off (85, mostly measured at room temperature), but no tested crystal had 4f in the core without being an oxide."}, "notes": ["The indices and the reflectance, at normal incidence, hold well below the gap and above the vibrations, and the polarisability is by Clausius and Mossotti's relation. A single permittivity is a mean over directions, and the single index and the reflectance follow from the mean electronic permittivity. The principal indices are listed lowest first, and the birefringence is their spread.", "Tensors have x along a and y in the plane of a and b, and a Born tensor is that of the atom at its site's listed position, with a row for each direction of the field. An element's sites are numbered in the structure's order.", "The listed frequencies are harmonic, at Γ and transverse, with each degenerate set given once. Stability away from Γ wasn't calculated.", "The remaining notes are on the crystal's structure and ground state.", "Sm is calculated as trivalent, with its 4f electrons held in the core, so their moment and levels are left out. Its PAW file is pslibrary's, regenerated with an added f projector that was set by agreement with VASP.", "Sm's empty 4f level may really lie below the conduction band, and narrow the gap.", "The gap in r²SCAN is typically 20 to 30% too narrow, by our tests."], "caution": "The crystal's structure or ground state is in some doubt; see the notes after the results.", "values": {"static_permittivity": 15.3, "electronic_permittivity": 6.13, "ionic_permittivity": 9.18, "refractive_index": 2.48, "principal_refractive_indices": [2.44, 2.464, 2.521], "birefringence": 0.081, "reflectance_below_the_gap": 0.18, "electronic_polarisability_Å3_per_formula_unit": 30.9, "static_permittivity_tensor": [[14.2, 0, 1.4], [0, 17.4, 0], [1.4, 0, 14.4]], "electronic_permittivity_tensor": [[6.07, 0, 0.03], [0, 6.36, 0], [0.03, 0, 5.96]], "born_charges_e": [{"site": "Sm1", "mean": 3.73, "tensor": [[2.69, 0, -0.49], [0, 4.28, 0], [-0.35, 0, 4.22]]}, {"site": "Sm2", "mean": 3.77, "tensor": [[4.45, 0, 0.7], [0, 3.64, 0], [0.61, 0, 3.22]]}, {"site": "N", "mean": -3.66, "tensor": [[-2.97, 0, -0.85], [0, -3.6, 0], [-0.77, 0, -4.4]]}, {"site": "S1", "mean": -2.58, "tensor": [[-2.47, 0, 0.68], [0, -2.67, 0], [0.45, 0, -2.59]]}, {"site": "S2", "mean": -2.56, "tensor": [[-2.95, 0, 0.3], [0, -2.98, 0], [0.29, 0, -1.74]]}], "infrared_active_frequencies_cm-1": [88, 107, 133, 170, 212, 217, 239, 239, 281, 342, 476, 561], "permittivity_that_each_adds": [0.17, 0.77, 1.03, 0.17, 2.32, 0.39, 0.01, 1.76, 0.31, 1.17, 0.28, 0.79], "other_optical_frequencies_cm-1": [81, 84, 115, 118, 157, 165, 202, 226, 263, 389, 398, 637], "highest_polar_longitudinal_frequency_cm-1": 672}, "structure": {"cell": {"a": 13.246, "b": 3.927, "c": 10.137, "beta": 128.82}, "sites": [["Sm", "4i", 0.2439, 0, 0.3529], ["Sm", "4i", 0.4367, 0, 0.1441], ["N", "4i", 0.3543, 0, 0.6397], ["S", "2a", 0, 0, 0], ["S", "4i", 0.1698, 0, 0.781]], "relaxed_in": "r²SCAN", "starting_structure": "a measured one from the Crystallography Open Database"}, "ground_state": {"method": "r²SCAN", "program": "our DFT code", "energy_above_hull_meV_per_atom": 0, "magnetic_order_without_4f_moments": "none"}, "notes_on_the_results": {"notes": ["Of the 9.18 that the ions add to the mean permittivity, 2.32 comes from the vibration at 212 cm⁻¹ (kinetic energy 81% S and 19% Sm), 1.76 from that at 239 cm⁻¹ (83% S and 14% Sm) and 1.17 from that at 342 cm⁻¹ (94% N). The lowest vibration that adds 0.1 or more is at 88 cm⁻¹ (94% Sm), and adds 0.17. The polar vibrations' mean frequency, weighted by what each adds and taken over inverse squares, is 187 cm⁻¹.", "The lowest optical vibration's kinetic energy is 90% Sm, and the highest one's 97% N.", "The structure's symmetry forbids piezoelectricity.", "The remaining notes are on the crystal's structure and ground state.", "Learned potentials relaxed some other structures of this formula and put them higher, and DFT didn't calculate them, so one may still be lower."]}, "run_times": {"this_property": ["Our DFT code, r²SCAN DFPT Γ-point phonons, permittivity and Born charges with their ground state (9 atoms, 81 k-points, 160-point k-mesh for the field's response in a reduced basis, 336-point k-mesh for the sum of the electric susceptibility): 4.3 min on 16 vCPUs (AMD EPYC)."]}}